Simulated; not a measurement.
{"formula": "LaAcCuS4", "space_group": "P2_1/m", "property": "band gap", "method": {"name": "HSE06, without phonons or spin–orbit coupling, but for the values that name the coupling", "program": "dft", "known_error": "In our tests HSE06 closed several narrow gaps, of up to 0.3 eV, and an optical one of 0.75 eV. A zero can also be false where the real crystal has a lower symmetry."}, "notes": ["The calculation keeps the crystal's symmetry, so it could miss a gap that needs orbitals or charges to order, or atoms to pair."], "values": {"band_gap_eV": 0.0, "band_gap_with_spin_orbit_eV": 0.0}, "structure": {"cell": {"a": 6.882, "b": 5.849, "c": 8.396, "beta": 107.46}, "sites": [["La", "2e", 0.2428, 0.25, 0.4387], ["Cu", "2e", 0.741, 0.25, 0.3132], ["Ac", "2e", 0.2269, 0.25, 0.9304], ["S", "2e", 0.9186, 0.25, 0.5912], ["S", "2e", 0.9273, 0.25, 0.1239], ["S", "4f", 0.4901, 0.5115, 0.2492]], "relaxed_in": "r²SCAN", "starting_structure": "a calculated one from the Alexandria database"}, "ground_state": {"method": "r²SCAN", "program": "dft", "energy_above_hull_meV_per_atom": 12, "band_gap_eV": 0.0, "band_gap_with_spin_orbit_eV": 0.0, "magnetic_order": "none"}, "notes_on_the_results": {"notes": ["When HSE06 is made self-consistent with spin–orbit coupling, there is still no gap."]}, "run_times": {"this_property": ["HSE06 single point with band energies (14 atoms, 48 k-points, bands at 7 k-points): 89 s on 32 vCPUs (Intel Xeon).", "HSE06 single point (14 atoms, 48 k-points): 17 s on 16 vCPUs (AMD EPYC).", "r²SCAN+SOC single point with band energies (14 atoms, 80 k-points, with a search for the band edges over many further k-points): 6.7 min on 16 vCPUs (AMD EPYC).", "HSE06+SOC single point with band energies (14 atoms, 48 k-points, bands at 2 k-points): 3.4 h on 32 vCPUs (Intel Xeon).", "Together these used 112 vCPU-hours."]}}